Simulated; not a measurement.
{"series": "Capture at the levels of Li_Al–Ti_Al in wurtzite AlN", "what_changes": "the charge", "about": "These values are gathered from the members' own records, and the series may have further members that aren't given here. A pair of members is compared in the methods that have both. The methods disagree on it if two put it in opposite orders, each by more than any stated margin, and it's otherwise too close to tell if one is within that margin. Signs are counted likewise. A percentage is null where the mean size is within the margin. Agreement between methods doesn't show that they're right.", "quantities": [{"quantity": "the level above the valence band, in eV", "methods_and_checks": ["DFT, in supercells of 120 to 224 sites, with the screened hybrid HSE06, r²SCAN with 1/ε∞ of exact exchange (DD-r²SCAN), the middle-range hybrid HISS and plain r²SCAN. Each has its own band edges and its own curves, along the line between the two charges' minima. A small v is a vacancy. HSE06's levels passed their lab check, missing 55 measured ones, mostly in Si, Ge and GaN, by 0.13 eV on average (10% of the gap), while HISS's and r²SCAN's failed it. HSE06's differences within a host missed by 0.14 eV, nearly their own mean size, its only three in oxides were about 0.4 eV too shallow, and no gate oxide or silicon nitride was checked."], "members": [{"member": "(+1/0)", "note": "Its own record has further notes.", "HSE06": 0.65, "DD-r²SCAN": 1.19, "HISS": 1.12}, {"member": "(0/-1)", "HSE06": 1.33, "DD-r²SCAN": 1.87, "HISS": 1.8, "r²SCAN": 0.87}, {"member": "(-1/-2)", "HSE06": 4.55, "DD-r²SCAN": 4.93, "HISS": 4.72, "r²SCAN": 4.21}]}, {"quantity": "the mean of the two charges' relaxation energies, in eV", "methods_and_checks": ["DFT, in supercells of 120 to 224 sites, with the screened hybrid HSE06, r²SCAN with 1/ε∞ of exact exchange (DD-r²SCAN), the middle-range hybrid HISS and plain r²SCAN. Each has its own band edges and its own curves, along the line between the two charges' minima. A small v is a vacancy. These missed their lab check: 20 in HSE06, mostly in GaN, were too large by 0.17 eV on average (53% of their mean), as an offset and not a factor, though changes within a host were good to 28%."], "members": [{"member": "(+1/0)", "note": "Its own record has further notes.", "HSE06": 0.71, "DD-r²SCAN": 0.86, "HISS": 0.96, "r²SCAN": 0.49}, {"member": "(0/-1)", "HSE06": 0.81, "DD-r²SCAN": 0.92, "HISS": 0.99, "r²SCAN": 0.63}, {"member": "(-1/-2)", "HSE06": 0.86, "DD-r²SCAN": 0.91, "HISS": 0.96, "r²SCAN": 0.8}], "agreement": {"margin": 0.03, "all methods": {"on_each_member's_sign": {"agree": 3, "disagree": 0}, "on_each_pair's_order": {"agree": 0, "disagree": 0, "too_close_to_tell": 3}}, "DD-r²SCAN against HSE06": {"on_each_member's_sign": {"agree": 3, "disagree": 0}, "on_each_pair's_order": {"agree": 2, "disagree": 0}, "mean_difference": 0.103, "mean_absolute_difference_as_percent_of_the_mean_size": 13.0, "mean_absolute_difference_in_changes_between_members_as_percent_of_their_mean_size": 66.7}, "HISS against HSE06": {"on_each_member's_sign": {"agree": 3, "disagree": 0}, "on_each_pair's_order": {"agree": 0, "disagree": 0, "too_close_to_tell": 3}, "mean_difference": 0.177, "mean_absolute_difference_as_percent_of_the_mean_size": 22.3, "mean_absolute_difference_in_changes_between_members_as_percent_of_their_mean_size": 100.0}, "r²SCAN against HSE06": {"on_each_member's_sign": {"agree": 3, "disagree": 0}, "on_each_pair's_order": {"agree": 3, "disagree": 0}, "mean_difference": -0.153, "mean_absolute_difference_as_percent_of_the_mean_size": 19.3, "mean_absolute_difference_in_changes_between_members_as_percent_of_their_mean_size": 106.7}}}, {"quantity": "the classical barrier to capturing a hole, in eV, where the level is in the gap and the curves give one under 2.5", "methods_and_checks": ["DFT, in supercells of 120 to 224 sites, with the screened hybrid HSE06, r²SCAN with 1/ε∞ of exact exchange (DD-r²SCAN), the middle-range hybrid HISS and plain r²SCAN. Each has its own band edges and its own curves, along the line between the two charges' minima. A small v is a vacancy. These missed their lab check: half of 16 in HSE06 were 0.12 to 2.3 eV where the measured activation energy is under 0.09, so a high one doesn't show that the real capture is slow."], "members": [{"member": "(+1/0)", "note": "Its own record has further notes. HSE06's, DD-r²SCAN's and HISS's rest on an extended curve.", "HSE06": 0.0, "DD-r²SCAN": 0.05, "HISS": 0.01, "r²SCAN": 0.05}, {"member": "(0/-1)", "note": "HSE06's, DD-r²SCAN's, HISS's and r²SCAN's rest on an extended curve.", "r²SCAN": 0.08}, {"member": "(-1/-2)", "note": "HSE06's is over 2.5."}]}]}